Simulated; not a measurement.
{"formula": "YCuSnSe2S", "space_group": "Cmcm", "property": "effective masses", "method": {"name": "r²SCAN without spin–orbit coupling or phonons, as the bare bands' conductivity masses, averaged over each edge's carriers at 300 K", "program": "The DFT code and BoltzTraP2 26.3.1", "known_error": "In our tests against HSE06 with spin–orbit coupling, r²SCAN's mean masses were 8% off for the electrons of 12 semiconductors and 13% off for the holes of nine, which were mostly too light."}, "notes": ["A carrier's mass is the harmonic mean over directions.", "The distance to the next band is the least at one k-point, among the states within 0.1 eV of the edge.", "Spin–orbit coupling on its heavy atoms can change the masses markedly.", "Coordinates of k are in the reciprocal axes of the conventional cell.", "The remaining notes are on the crystal's structure and ground state.", "r²SCAN puts Cu's and Ag's filled d levels too high, so such a compound's gap is typically 0.6 to 1.1 eV too narrow, and can close."], "caution": "Some of these results are doubtful; see the notes after them.", "values": {"electron_mass_mₑ": 0.64, "electron_masses_by_direction_mₑ": {"along b": 0.46, "along a": 0.47, "along c": 2.3}, "electron_density_of_states_mass_mₑ": 2.1, "effective_density_of_conduction_states_at_300_K_per_cm3": 7.6e+19, "conduction_bottom_at": "zone-boundary point k = (0.5, 0.5, 0)", "distance_to_the_next_conduction_band_eV": 0.06, "hole_mass_mₑ": 1.2, "hole_masses_by_direction_mₑ": {"along b": 0.73, "along a": 1.2, "along c": 2.4}, "hole_density_of_states_mass_mₑ": 1.0, "effective_density_of_valence_states_at_300_K_per_cm3": 2.7e+19, "valence_top_at": "Γ", "distance_to_the_next_valence_band_eV": 0.07}, "structure": {"cell": {"a": 3.982, "b": 13.291, "c": 10.252}, "sites": [["Y", "4a", 0, 0, 0], ["Cu", "4c", 0, 0.4762, 0.25], ["Sn", "4c", 0, 0.7471, 0.25], ["Se", "8f", 0, 0.3556, 0.0689], ["S", "4c", 0, 0.0743, 0.25]], "relaxed_in": "r²SCAN", "starting_structure": "a calculated one from the Open Quantum Materials Database"}, "ground_state": {"method": "r²SCAN", "program": "dft", "energy_above_hull_meV_per_atom": 67, "magnetic_order": "none"}, "notes_on_the_results": {"notes": ["HSE06 puts the conduction bottom at zone-boundary point k = (0, 1, 0), so the electrons' masses may differ from these."]}, "run_times": {"this_property": ["r²SCAN single point with band energies (12 atoms, 48 k-points, bands at 50 k-points): 21 s on 4 vCPUs (AMD EPYC).", "r²SCAN single point with band energies, 5 runs (12 atoms, 48 k-points): from 14 s (bands at 258 k-points) to 24 s (bands at 257 k-points) on 16 vCPUs (AMD EPYC), summing to 93 s.", "BoltzTraP2, band interpolation and Boltzmann transport (12 atoms, 7 bands, 778 irreducible k-points): 20 s on 4 vCPUs (Intel Xeon).", "Together these used 28 vCPU-minutes."]}}